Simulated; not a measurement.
{"formula": "RuAl2", "space_group": "I4/mmm", "property": "plasma frequency and Fermi velocity", "method": {"name": "r²SCAN", "program": "The DFT code and BoltzTraP2 26.3.1", "known_error": "In our tests on 28 metals, its plasma frequencies missed the measured ones by 13% in the median and were mostly too high, most of all in the magnets Fe and FeSn, at 1.7 and 2.6 times the measured."}, "notes": ["BoltzTraP2 interpolated the bands from 1066 irreducible k-points. The sums over the Fermi surface are at 300 K, without spin–orbit coupling. The plasma frequency is Drude's, unscreened. All electrons are taken to have one mean free path λ, which isn't calculated. Correlations that make electrons heavier are left out.", "The remaining notes are on the crystal's structure and ground state.", "A real form can lie above another if it is made at high pressure or temperature. DFT can also misrank two forms, as r²SCAN puts rutile above anatase, and hcp Co above bcc."], "caution": "Some of these results are doubtful; see the notes after them.", "structure": {"cell": {"a": 3.122, "c": 8.445}, "sites": [["Ru", "2a", 0, 0, 0], ["Al", "4e", 0, 0, 0.3409]], "relaxed_in": "r²SCAN", "starting_structure": "a calculated one from the Materials Project"}, "values": {"plasma_frequency_eV": 0.59, "rms_fermi_velocity_1e5_m_per_s": 2.42, "resistivity_times_mean_free_path_1e-16_ohm_m2": 400, "lowest_plasma_frequency_eV": 0.53, "highest_plasma_frequency_eV": 0.7, "resistivity_times_mean_free_path_along_best_axis_1e-16_ohm_m2": 323, "resistivity_times_mean_free_path_along_worst_axis_1e-16_ohm_m2": 454}, "ground_state": {"method": "r²SCAN", "program": "dft", "energy_above_hull_meV_per_atom": 20, "magnetic_order": "none"}, "notes_on_the_results": {"notes": ["The plasma frequency is 0.53 eV in the ab plane and 0.70 along c, with a root mean square of 0.59.", "The resistivity times λ is 454 × 10⁻¹⁶ Ω m² in the ab plane and 323 along c, with a harmonic mean of 400.", "In this method it has few carriers, whose number rests on a slight overlap of the bands, so these figures are only rough.", "The remaining notes are on the crystal's structure and ground state.", "The crystal lies 20 meV per atom above another structure of this formula, one from the Materials Project in space group Fddd.", "The ground state's bands, in r²SCAN, touch or overlap only slightly, and that functional can close a real gap."]}, "run_times": {"this_property": ["r²SCAN single point with band energies, 5 runs (3 atoms, 1,125 k-points): from 4 s (bands at 161 k-points) to 8 s (bands at 1,066 k-points) on 4 vCPUs (AMD EPYC), summing to 30 s.", "BoltzTraP2, band interpolation and Boltzmann transport, 3 runs (3 atoms, 2 bands): from 3 s (161 irreducible k-points) to 6 s (1,066 irreducible k-points) on 4 vCPUs (AMD EPYC), summing to 12 s.", "Together these used 2.8 vCPU-minutes."]}}